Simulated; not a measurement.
{"formula": "Zn4Be3Si3O12S", "space_group": "P-43n", "property": "orbital make-up of the electronic states", "method": {"name": "r²SCAN, with Löwdin's projections of the states", "program": "our DFT code", "known_error": "In our tests on 61 crystals, our DFT code and VASP agreed within 0.05 eV on a centre and 1 point on a share nine times in ten, but another choice of orbitals often changes a share by 10 to 60% of itself, and typically moves a centre by 0.1 eV, or by 0.3 for an early metal's d and 0.7 for a metal's p."}, "notes": ["Our DFT code projects the states on free atoms' orbitals, made orthogonal by Löwdin's method, and our own script averages over energy, so counts and shares are approximate.", "A shell's centre is the mean energy of the middle 80% of its filled states, over all its element's atoms, and its marks are the means around their 10% and 90% points. Its count includes its share of the bonds, so a formally empty shell has one too.", "What a shell has below the lowest energy that is counted, as in the 2s bands of N, O and F, is left out, so its count can be short.", "In our tests against measurement (in arXiv:1505.05245 and arXiv:2007.11150), r²SCAN put the d states of Zn and Cd 1.6 to 3.2 eV too high.", "Energies are from the valence-band top, and states are counted down to −12 eV, or −17 for Zn 3d. A shell may have gaps between its marks, so its centre is a mean and needn't be a level. Weight in a distant band can pull a mark far out, and the centre too.", "The shares of the highest filled and the lowest empty state are means over any states that are degenerate with them. Those within 0.3 eV can differ, since a flatter band nearby can outweigh that state.", "The remaining notes are on the crystal's structure and ground state.", "The gap in r²SCAN is typically 20 to 30% too narrow, by our tests."], "caution": "Some of these results are doubtful; see the notes after them.", "structure": {"cell": {"a": 8.102}, "sites": [["Zn", "8e", 0.1657, 0.1657, 0.1657], ["Be", "6c", 0.25, 0.5, 0], ["Si", "6d", 0.25, 0, 0.5], ["O", "24i", 0.0941, 0.3622, 0.6378], ["S", "2a", 0, 0, 0]], "relaxed_in": "r²SCAN", "starting_structure": "a calculated one from the Materials Project"}, "values": {"filled_shells": {"Zn 3d": {"electrons_per_atom": 9.9, "centre_eV": -3.97, "lower_mark_eV": -5.0, "upper_mark_eV": -1.9}, "Si 3p": {"electrons_per_atom": 0.9, "centre_eV": -4.07, "lower_mark_eV": -5.5, "upper_mark_eV": -1.6}, "O 2p": {"electrons_per_atom": 5.2, "centre_eV": -2.61, "lower_mark_eV": -5.6, "upper_mark_eV": -0.4}, "S 3p": {"electrons_per_atom": 5.2, "centre_eV": -1.38, "lower_mark_eV": -4.4, "upper_mark_eV": 0.0}}, "shares_within_0.3_eV_of_the_valence_band_top_percent": {"O 2p": 61, "S 3p": 24, "Zn 3d": 12, "the rest": 3}, "shares_within_0.3_eV_of_the_conduction_band_bottom_percent": {"O 2p": 6, "the rest": 94}, "shares_of_the_highest_filled_state_percent": {"O 2p": 52, "S 3p": 32, "Zn 3d": 13, "the rest": 4}, "shares_of_the_lowest_empty_state_percent": {"O 2p": 4, "the rest": 96}}, "ground_state": {"method": "r²SCAN", "program": "our DFT code", "energy_above_hull_meV_per_atom": 0, "magnetic_order": "none"}, "notes_on_the_results": {"notes": ["The rest of the states lies in shells that aren't named, such as most elements' outer s, or in no orbital, as between the atoms. At the conduction-band bottom it is so large that the named shells are a poor description. Most metals' empty p shells aren't projected on, so their neighbours' counts and shares take in part of that weight."]}, "run_times": {"this_property": ["Our DFT code, r²SCAN single point with density of states (46 atoms, 3×3×3 k-mesh, 7×7×7 k-mesh for the density of states): 53 s on 16 vCPUs (AMD EPYC)."]}}